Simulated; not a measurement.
{"formula": "AgPbOBr", "space_group": "P4/nmm", "property": "relaxed structure and formation energy", "method": {"name": "r²SCAN+rVV10", "program": "dft", "known_error": "On layered crystals in our tests, it missed measured formation enthalpies by 0.08 eV per atom and volumes by 1.9% on average. Its competing phases and elements may have used any of our builds. Put on one zero, their energies agreed within 0.13 meV per atom in nine of ten, but about one magnetic run in fifty ended in another state."}, "notes": ["The values with spin–orbit coupling rest on a further run, with no atom moved. All the others leave it out. In our tests on four compounds of Pb, formation energies lay 0.12 eV per atom below measured enthalpies on average without the coupling, and 0.03 below with it.", "The hull is built from a list of measured and predicted phases of these elements, in the same method. Most of those were relaxed by a learned potential and then loosely by DFT, which in a few left the potential's cell as it was.", "In our tests the cohesive energies of 22 transition metals missed by 0.4 eV per atom on average, and a compound carries its elements' errors in proportion.", "Without spin–orbit coupling, which lowers free atoms of Tl, Pb, Bi and Po, the cohesive energy is too high.", "The formation energy is relative to fcc Ag, fcc Pb, O₂ molecules and solid Br₂.", "Our list of phases has no other structure of this formula, so none was compared.", "r²SCAN+rVV10 puts Cu's and Ag's filled d levels too high, so such a compound's gap is typically 0.8 to 1.5 eV too narrow, and can close."], "caution": "Some of these results are doubtful; see the notes after them.", "values": {"formation_energy_eV_per_atom": -0.776, "energy_above_hull_meV_per_atom": 86, "cohesive_energy_eV_per_atom": 3.43, "band_gap_eV": 0.68, "gap_is_direct": true, "least_direct_gap_eV": 0.68, "density_g_per_cm3": 6.46, "volume_Å3_per_atom": 26.43, "magnetic_order": "none", "formation_energy_with_spin_orbit_eV_per_atom": -0.716, "band_gap_with_spin_orbit_eV": 0.76, "least_direct_gap_with_spin_orbit_eV": 0.76, "dimensions_of_bonding": 2, "is_polar": false, "nearest_neighbours_Å": {"Pb–O": 2.3, "Ag–Br": 2.79}, "neighbours": {"Ag": "5 Br (1 at 2.79 and 4 at 2.84 Å) [AgBr₅ square pyramid]", "Pb": "4 O at 2.30 Å [PbO₄, all to one side, with angles of 74 and 116°]", "O": "4 Pb at 2.30 Å", "Br": "5 Ag (1 at 2.79 and 4 at 2.84 Å)"}, "shortest_distances_of_other_pairs_Å": {"Ag–Ag": 3.49, "Pb–Pb": 3.68}, "lowest_mixture_of_other_formulas": [{"formula": "Pb3O2Br2", "space_group": "Pnma", "share_of_atoms": 0.5, "formation_energy_eV_per_atom": -1.26, "structure_is_from": "the Materials Project"}, {"formula": "Ag5Pb2O6", "space_group": "P-31m", "share_of_atoms": 0.232, "formation_energy_eV_per_atom": -0.6, "structure_is_from": "the Materials Project"}, {"formula": "AgBr", "space_group": "Fm-3m", "share_of_atoms": 0.214, "formation_energy_eV_per_atom": -0.436, "structure_is_from": "the Materials Project"}, {"formula": "Ag", "share_of_atoms": 0.054}], "energy_above_that_mixture_meV_per_atom": 86}, "structure": {"origin_choice": 2, "cell": {"a": 3.914, "c": 13.8}, "sites": [["Ag", "2c", 0.25, 0.25, 0.4228], ["Pb", "2c", 0.25, 0.25, 0.9118], ["O", "2a", 0.75, 0.25, 0], ["Br", "2c", 0.25, 0.25, 0.6247]], "relaxed_in": "r²SCAN+rVV10", "before_relaxation": {"source": "a calculated one from the Materials Project", "space_group": "P4/nmm", "origin_choice": 2, "cell": {"a": 4.027, "c": 14.242}, "sites": [["Ag", "2c", 0.25, 0.25, 0.4078], ["Pb", "2c", 0.25, 0.25, 0.9153], ["O", "2a", 0.75, 0.25, 0], ["Br", "2c", 0.25, 0.25, 0.6142]]}}, "notes_on_the_results": {"notes": ["DFT reaches this structure both by itself and after a learned potential has taken the relaxation's first steps. No distortion of lower symmetry was looked for, except any that an order of spins or orbitals brings, so the crystal may be unstable against one.", "With a gap as narrow as this crystal's, r²SCAN+rVV10 can put the wrong valley lowest, as it does in Ge.", "Through its 5 Br, Ag shares edges with 8 Ag, and corners with 4 Ag (Ag–Br–Ag 153°). Through its 4 O, Pb shares edges with 4 Pb, and corners with 4 Pb (Pb–O–Pb 116°).", "The strongest bonds, judged by their lengths, form layers, and the shortest contact between those is Pb–Br at 3.96 Å.", "The relaxed crystal is itself among the listed phases, one from the Materials Project, and the Materials Project or the COD lists a sample in its space group.", "No lower state came from starting with parallel or opposed spins.", "The band gap is direct, at Γ.", "Spin–orbit coupling changes the gap by at most a third, and on average narrows the direct gaps by under a third of the least one, so the bands are taken not to be inverted by it."]}, "run_times": {"relaxation_and_ground_state": ["r²SCAN+rVV10 single point, 7 runs (8 atoms): from 7 s (64 k-points, light settings) to 14 s (64 k-points, spin-polarised, light settings) on 4 vCPUs (AMD EPYC), summing to 74 s.", "r²SCAN+rVV10 single point (16 atoms, 32 k-points, spin-polarised, light settings): 8 s on 16 vCPUs (AMD EPYC).", "r²SCAN+rVV10 relaxation, 4 runs (8 atoms): from 12 s (36 k-points, 5 steps) to 34 s (98 k-points, 11 steps) on 4 vCPUs (AMD EPYC), summing to 77 s.", "r²SCAN+rVV10 relaxation (8 atoms, 196 k-points, 2 steps): 6 s on 16 vCPUs (AMD EPYC).", "r²SCAN+rVV10 single point with band energies, 2 runs (8 atoms, 128 k-points): 12 s (bands at 7 k-points) and 15 s (bands at 70 k-points) on 4 vCPUs (AMD EPYC).", "r²SCAN+rVV10+SOC single point with band energies, 2 runs (8 atoms, 64 k-points): 8 s (bands at 10 k-points) and 13 s (with a search for the band edges over many further k-points) on 16 vCPUs (AMD EPYC).", "Together these used 21 vCPU-minutes."]}}